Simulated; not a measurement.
{"formula": "NbSbO5", "space_group": "C2/c", "property": "infrared spectrum", "method": {"name": "r²SCAN, from the harmonic vibrations at Γ and the Born charges", "program": "dft", "known_error": "In our tests of r²SCAN on 200 measured infrared and Raman lines of 41 crystals, half of the frequencies were within 1.6% and nine in ten within 7%, soft ones worst, but no intensity was compared with a measurement."}, "notes": ["By symmetry, the optical modes are 8Ag + 10Bg, seen in Raman spectra alone; and 10Au + 11Bu, seen in infrared spectra alone.", "Only a few kinds of bond are examined in naming a mode's motion, so it may also stretch others.", "The lines are at their harmonic, transverse frequencies. Stability away from Γ wasn't calculated. Intensities are areas, averaged over directions and for a mole of the formula as it's written. A relative one has the largest as 100, and is null where symmetry forbids the line. Brackets give the direction of the field that is absorbed. Only the main shares of the kinetic energy are given.", "The values leave out spin–orbit coupling.", "The remaining notes are on the crystal's structure and ground state.", "The gap in r²SCAN is typically 20 to 30% too narrow, by our tests."], "caution": "The crystal's structure or ground state is in some doubt; see the notes after the results.", "structure": {"cell": {"a": 8.438, "b": 6.194, "c": 7.24, "beta": 115.18}, "sites": [["Nb", "4e", 0, 0.4706, 0.25], ["Sb", "4a", 0, 0, 0], ["O", "4e", 0, 0.1238, 0.25], ["O", "8f", 0.0139, 0.3111, 0.9551], ["O", "8f", 0.2472, 0.4673, 0.3657]], "relaxed_in": "r²SCAN", "starting_structure": "a calculated one from the Alexandria database"}, "values": {"infrared_active_lines": 21, "strongest_line_cm-1": 725, "its_intensity_km_per_mol": 3171, "total_intensity_km_per_mol": 10134, "highest_polar_longitudinal_frequency_cm-1": 981, "lines": [{"frequency_cm-1": 95, "symmetry": "Bg", "relative_intensity": null, "raman_active": true, "kinetic_energy": "O 99%"}, {"frequency_cm-1": 117, "symmetry": "Bu (⊥ b)", "relative_intensity": 21, "raman_active": false, "kinetic_energy": "Nb 52%, O 25%, Sb 24%"}, {"frequency_cm-1": 148, "symmetry": "Bg", "relative_intensity": null, "raman_active": true, "kinetic_energy": "O 60%, Nb 40%"}, {"frequency_cm-1": 154, "symmetry": "Ag", "relative_intensity": null, "raman_active": true, "kinetic_energy": "Nb 62%, O 38%"}, {"frequency_cm-1": 155, "symmetry": "Bg", "relative_intensity": null, "raman_active": true, "kinetic_energy": "O 83%, Nb 17%"}, {"frequency_cm-1": 167, "symmetry": "Bu (⊥ b)", "relative_intensity": 0, "raman_active": false, "kinetic_energy": "O 47%, Sb 44%"}, {"frequency_cm-1": 182, "symmetry": "Au (∥ b)", "relative_intensity": 0, "raman_active": false, "kinetic_energy": "O 86%"}, {"frequency_cm-1": 195, "symmetry": "Ag", "relative_intensity": null, "raman_active": true, "kinetic_energy": "O 71%, Nb 29%"}, {"frequency_cm-1": 213, "symmetry": "Bu (⊥ b)", "relative_intensity": 9, "raman_active": false, "kinetic_energy": "O 66%, Sb 28%"}, {"frequency_cm-1": 236, "symmetry": "Au (∥ b)", "relative_intensity": 5, "raman_active": false, "kinetic_energy": "Sb 74%, O 25%"}, {"frequency_cm-1": 255, "symmetry": "Bu (⊥ b)", "relative_intensity": 13, "raman_active": false, "kinetic_energy": "O 81%, Sb 17%"}, {"frequency_cm-1": 276, "symmetry": "Au (∥ b)", "relative_intensity": 21, "raman_active": false, "kinetic_energy": "O 64%, Sb 26%"}, {"frequency_cm-1": 277, "symmetry": "Bu (⊥ b)", "relative_intensity": 41, "raman_active": false, "kinetic_energy": "O 79%, Sb 17%"}, {"frequency_cm-1": 296, "symmetry": "Ag", "relative_intensity": null, "raman_active": true, "kinetic_energy": "O 100%"}, {"frequency_cm-1": 297, "symmetry": "Au (∥ b)", "relative_intensity": 0, "raman_active": false, "kinetic_energy": "O 50%, Sb 50%"}, {"frequency_cm-1": 301, "symmetry": "Bg", "relative_intensity": null, "raman_active": true, "kinetic_energy": "Nb 77%, O 23%"}, {"frequency_cm-1": 312, "symmetry": "Au (∥ b)", "relative_intensity": 4, "raman_active": false, "kinetic_energy": "O 50%, Sb 27%, Nb 23%"}, {"frequency_cm-1": 328, "symmetry": "Bu (⊥ b)", "relative_intensity": 10, "raman_active": false, "kinetic_energy": "O 57%, Sb 37%"}, {"frequency_cm-1": 347, "symmetry": "Bg", "relative_intensity": null, "raman_active": true, "kinetic_energy": "O 62%, Nb 38%"}, {"frequency_cm-1": 353, "symmetry": "Au (∥ b)", "relative_intensity": 0, "raman_active": false, "kinetic_energy": "Sb 37%, O 35%, Nb 28%"}, {"frequency_cm-1": 360, "symmetry": "Ag", "relative_intensity": null, "raman_active": true, "kinetic_energy": "O 99%"}, {"frequency_cm-1": 362, "symmetry": "Bu (⊥ b)", "relative_intensity": 0, "raman_active": false, "kinetic_energy": "O 81%, Sb 16%"}, {"frequency_cm-1": 392, "symmetry": "Ag", "relative_intensity": null, "raman_active": true, "kinetic_energy": "O 93%"}, {"frequency_cm-1": 394, "symmetry": "Bg", "relative_intensity": null, "raman_active": true, "kinetic_energy": "O 82%, Nb 18%"}, {"frequency_cm-1": 399, "symmetry": "Bu (⊥ b)", "relative_intensity": 3, "raman_active": false, "kinetic_energy": "Nb 51%, O 25%, Sb 24%"}, {"frequency_cm-1": 433, "symmetry": "Bg", "relative_intensity": null, "raman_active": true, "kinetic_energy": "O 100%"}, {"frequency_cm-1": 444, "symmetry": "Au (∥ b)", "relative_intensity": 0, "raman_active": false, "kinetic_energy": "O 86%"}, {"frequency_cm-1": 489, "symmetry": "Au (∥ b)", "relative_intensity": 34, "raman_active": false, "kinetic_energy": "O 83%, Sb 17%", "motion": "stretches Nb–O and Sb–O"}, {"frequency_cm-1": 501, "symmetry": "Ag", "relative_intensity": null, "raman_active": true, "kinetic_energy": "O 100%", "motion": "stretches Nb–O"}, {"frequency_cm-1": 635, "symmetry": "Bg", "relative_intensity": null, "raman_active": true, "kinetic_energy": "O 96%", "motion": "stretches Nb–O and Sb–O"}, {"frequency_cm-1": 636, "symmetry": "Bu (⊥ b)", "relative_intensity": 31, "raman_active": false, "kinetic_energy": "O 95%", "motion": "stretches Sb–O"}, {"frequency_cm-1": 675, "symmetry": "Ag", "relative_intensity": null, "raman_active": true, "kinetic_energy": "O 100%", "motion": "stretches Sb–O and Nb–O"}, {"frequency_cm-1": 677, "symmetry": "Bg", "relative_intensity": null, "raman_active": true, "kinetic_energy": "O 100%", "motion": "stretches Sb–O"}, {"frequency_cm-1": 705, "symmetry": "Au (∥ b)", "relative_intensity": 18, "raman_active": false, "kinetic_energy": "O 97%", "motion": "stretches Nb–O and Sb–O"}, {"frequency_cm-1": 725, "symmetry": "Bu (⊥ b)", "relative_intensity": 100, "raman_active": false, "kinetic_energy": "O 93%", "motion": "stretches Nb–O and Sb–O"}, {"frequency_cm-1": 808, "symmetry": "Bu (⊥ b)", "relative_intensity": 3, "raman_active": false, "kinetic_energy": "O 95%", "motion": "stretches Sb–O"}, {"frequency_cm-1": 897, "symmetry": "Bg", "relative_intensity": null, "raman_active": true, "kinetic_energy": "O 96%", "motion": "stretches Sb–O"}, {"frequency_cm-1": 897, "symmetry": "Au (∥ b)", "relative_intensity": 4, "raman_active": false, "kinetic_energy": "O 97%", "motion": "stretches Sb–O and Nb–O"}, {"frequency_cm-1": 912, "symmetry": "Ag", "relative_intensity": null, "raman_active": true, "kinetic_energy": "O 100%", "motion": "stretches Sb–O and Nb–O"}]}, "ground_state": {"method": "r²SCAN", "program": "dft", "energy_above_hull_meV_per_atom": 23, "magnetic_order": "none"}, "notes_on_the_results": {"notes": ["The Born charges, as means over directions and each element's atoms, are 6.60 for Nb, 6.11 for Sb and −2.54 for O. A line's dipole needn't follow from the mean Born charges, since their principal values run from 4.87 to 7.13 for Sb and from −5.28 to −1.25 for O.", "The remaining notes are on the crystal's structure and ground state.", "The crystal lies 23 meV per atom above another structure of this formula, one from our own calculations in space group P-1."]}, "run_times": {"this_property": ["r²SCAN DFPT Γ-point phonons, permittivity and Born charges with their ground state (14 atoms, 60 k-points, further k-points of its own for the field's response): 24 s on 16 vCPUs (AMD EPYC)."]}}